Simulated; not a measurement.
{"formula": "Mn3ZnN", "space_group": "Pm-3m", "property": "orbital make-up of the electronic states", "method": {"name": "r²SCAN, with Löwdin's projections of the states", "program": "our DFT code", "known_error": "In our tests on 61 crystals, our DFT code and VASP agreed within 0.05 eV on a centre and 1 point on a share nine times in ten, but another choice of orbitals often changes a share by 10 to 60% of itself, and typically moves a centre by 0.1 eV, or by 0.3 for an early metal's d and 0.7 for a metal's p."}, "notes": ["Our DFT code projects the states on free atoms' orbitals, made orthogonal by Löwdin's method, and our own script averages over energy, so counts and shares are approximate.", "A shell's centre is the mean energy of the middle 80% of its filled states, over all its element's atoms, and its marks are the means around their 10% and 90% points. Its count includes its share of the bonds, so a formally empty shell has one too.", "What a shell has below the lowest energy that is counted, as in the 2s bands of N, O and F, is left out, so its count can be short.", "In our tests against measurement (in arXiv:1505.05245 and arXiv:2007.11150), r²SCAN put the d states of Zn and Cd 1.6 to 3.2 eV too high.", "Energies are from the Fermi level, and states are counted down to −12 eV, or −17 for Zn 3d. A shell may have gaps between its marks, so its centre is a mean and needn't be a level. Weight in a distant band can pull a mark far out, and the centre too.", "Densities of states are of both spins, and are converged to about 5%, except beside narrow peaks and in dips. Those at the Fermi level are averaged over about 0.1 eV, so beside a steep edge they take in its tail.", "The rest of the states lies in shells that aren't named, such as most elements' outer s, or in no orbital, as between the atoms. Most metals' empty p shells aren't projected on, so their neighbours' counts and shares take in part of that weight.", "The remaining notes are on the crystal's structure and ground state.", "r²SCAN can give a metal moments that are too large, or that the real one lacks, and can choose the wrong order.", "r²SCAN's large moments on Mn made several metals' volumes over 5% too large in our tests."], "caution": "The crystal's structure or ground state is in some doubt; see the notes after the results.", "values": {"filled_shells": {"Mn 3d": {"electrons_per_atom": 5.6, "centre_eV": -3.1, "lower_mark_eV": -5.9, "upper_mark_eV": -1.2}, "Zn 3d": {"electrons_per_atom": 10.0, "centre_eV": -7.59, "lower_mark_eV": -7.8, "upper_mark_eV": -7.3}, "N 2p": {"electrons_per_atom": 4.4, "centre_eV": -6.59, "lower_mark_eV": -8.3, "upper_mark_eV": -3.3}}, "states_at_the_fermi_level_per_eV_per_atom": 0.37, "mean_states_per_eV_per_atom_in_ranges_from_the_fermi_level": {"−1.5 to 0 eV": 0.43, "−0.3 to 0 eV": 0.33, "0 to 0.3 eV": 0.4, "0 to 1.5 eV": 0.75}, "shares_at_the_fermi_level_percent": {"Mn 3d": 77, "N 2p": 4, "Zn 3d": 1, "the rest": 18}, "states_at_the_fermi_level_per_eV_per_atom_of_its_element": {"Mn 3d": 0.48, "Zn 3d": 0.014, "N 2p": 0.077}}, "structure": {"cell": {"a": 3.942}, "sites": [["Mn", "3c", 0, 0.5, 0.5], ["Zn", "1a", 0, 0, 0], ["N", "1b", 0.5, 0.5, 0.5]], "relaxed_in": "r²SCAN", "starting_structure": "a measured one from the Crystallography Open Database"}, "ground_state": {"method": "r²SCAN", "program": "our DFT code", "energy_above_hull_meV_per_atom": 0, "magnetic_order": "antiferromagnetic"}, "notes_on_the_results": {"notes": ["Within 1.5 eV of the Fermi level the density of states, per eV and atom and averaged over about 0.1 eV, is highest (1.14) at +0.75 eV. Within 1.5 eV of the Fermi level it is lowest (0.24) at −0.65 eV.", "The remaining notes are on the crystal's structure and ground state.", "In its magnetic order, a distortion strains the crystal by up to 1.1% and shifts atoms by up to 0.04 Å, which is averaged out in the structure that is given."]}, "run_times": {"this_property": ["Our DFT code, r²SCAN single point with density of states (20 atoms, 8×8×8 k-mesh, 15×15×15 k-mesh for the density of states, spin-polarised): 2.5 min on 16 vCPUs (AMD EPYC)."]}}